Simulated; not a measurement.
{"formula": "RhPd2AgIn4", "space_group": "R-3m", "property": "Bader charges", "method": {"name": "r²SCAN, with Bader's analysis of the density", "program": "our DFT code", "known_error": "In our tests on over 100 crystals, our DFT code's and VASP's mean charges of an element differed by 0.01 e in the median, and by about 0.3 e at most, in perchlorates, where our DFT code's match a calculation with all the electrons."}, "notes": ["A Bader charge is not an oxidation state: in a salt it's usually smaller, and in an alloy it also counts how the atoms share the space.", "Our own script averages the atoms' charges, and gives any maximum of the density on a bond between two like atoms of a non-metal or metalloid to those atoms.", "Electrons between the atoms, as in an electride, count as an atom's unless the density has a maximum there."], "values": {"mean_charges_e": {"Rh": -0.75, "Pd": -0.63, "Ag": -0.27, "In": 0.57}, "mean_basin_volumes_Å3": {"Rh": 19.0, "Pd": 18.9, "Ag": 18.2, "In": 16.7}}, "structure": {"cell": {"a": 4.646, "c": 22.753}, "sites": [["Rh", "3a", 0, 0, 0], ["Pd", "6c", 0, 0, 0.2464], ["Ag", "3b", 0, 0, 0.5], ["In", "6c", 0, 0, 0.121], ["In", "6c", 0, 0, 0.3702]], "relaxed_in": "r²SCAN", "starting_structure": "a calculated one from the Alexandria database"}, "ground_state": {"method": "r²SCAN", "program": "our DFT code", "energy_above_hull_meV_per_atom": 84, "magnetic_order": "none"}, "run_times": {"this_property": ["Our DFT code, r²SCAN single point with Bader charges (8 atoms, 784 k-points): 28 s on 4 vCPUs (AMD EPYC)."]}}